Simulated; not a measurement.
{"material": "amorphous SiO₂/largely crystalline HfO₂ with an oxide layer of 75% P and 25% Ga", "family": "dipole layers between amorphous silica and largely crystalline hafnia", "design": {"dopant": "P", "codopant": "Ga", "share": 25}, "added_cations_1e14_per_cm2": {"Ga": 1.81, "P": 5.44}, "method": "Learned potentials made this structure. NEP89 quenched the two films, and PET-MAD relaxed them, and then, with every mass set to 25 u, melted the middle of the stack at 5000 K, held it at 3200 K for 4.5 ps, cooled it to 1400 K in 9 ps and then to 100 K, and relaxed it. r²SCAN at 500 eV (PAW, Γ point, dipole correction) then relaxed it for up to 12 steps, towards 0.12 eV/Å. Atoms tagged 0 stayed where the potentials put them, and those tagged 2 moved as one body. The undoped stacks' and crystalline oxides' values were calculated beforehand in the DFT code, with the same PAW files. A threshold shift is the vacuum step of a blank, which is the same stack with a layer of HfO₂, less this stack's. In trials with P alone, no chain of bonds joined the silica to the hafnia in 3 of 16 cells. The shift of such a cell is that of two separate faces with the oxide between them, and not of a bonded gate stack.", "check_against_measurements": "This method missed its check: for six elements, differences between mean shifts were 0.32 V off, where 0.25 was allowed and predicting no change gives 0.44. That supports a large change's direction, and not its size. The other quantities are unchecked. No measured shift was compared for Ga. No measured shift was compared for P.", "limits": "There is no silicon channel, gate metal or fixed charge, and the layer was put at the interface by hand. The potentials have no explicit long-range electrostatics. PET-MAD's energies favour large dipoles more than r²SCAN's do, so it probably exaggerates differences between layers. The slab's free faces can set its gap. The melt's height is fixed by an assumed volume for each oxide, which the added thickness mostly repeats.", "note": "This is one small glass. Its step scatters from glass to glass by 0.6 to 1.2 V, depending on the layer, so only the mean of many is a prediction. A state's shares are as the DFT code divides it among the atoms, and another division would give other shares.", "zero_of_the_shifts": "The blank only adds HfO₂ to HfO₂, which should shift nothing, yet its vacuum step lies 0.26 ± 0.05 V from that of the stack with no layer, for an unknown cause. So the zero of these shifts is unsure by about that much, and those from the blank were mostly more negative than the measured ones.", "threshold_shift_of_all_cells_V": {"mean": -0.287, "standard_error": 0.1, "cells": 124, "mean_from_the_stack_with_no_layer": -0.021}, "r2SCAN": {"vacuum_step_hafnia_less_silica_eV": -1.919, "slab_gap_eV": 3.736, "highest_filled_state_shares": {"O": 0.95, "Si": 0.0, "Hf": 0.04, "P": 0.01, "Ga": 0.0}, "lowest_empty_state_shares": {"O": 0.41, "Si": 0.0, "Hf": 0.59, "P": 0.0, "Ga": 0.01}, "threshold_shift_V": 0.829, "largest_force_left_eV_per_angstrom": 0.412, "dopants": {"Ga": {"effective_coordination_number": 3.92, "oxygen_bond_angstrom": 1.856, "share_of_its_oxygens_on_Si": 0.25, "share_of_its_oxygens_on_Hf": 0.5}, "P": {"effective_coordination_number": 3.91, "oxygen_bond_angstrom": 1.535, "share_of_its_oxygens_on_Si": 0.18, "share_of_its_oxygens_on_Hf": 0.59}}, "Si_O_Si_bridges": 45, "oxygens_on_one_Si": 6, "O_O_bonds": 0}, "structure_from_the_learned_potentials": {"cell_angstrom": [10.5, 10.5, 30.0], "elements": "O O O Si O O Si Si O O O O O O Si O O Si Si O O O Si O O Si Si Si Si O O O Si Si O O O O O O O O O Si O Si O O O O O O Si Si Si O Si O Si O Si O O Si O Si Si O O O O O O O Hf Hf O O O Hf O O O Hf O Hf Hf O O O O Hf O Hf O O Hf O Hf O Hf O O Hf O Hf O O O O O O Hf O O O O Hf Hf Hf O O O O O Hf O Hf O O O Hf Hf Hf O O Hf O Hf O O O O O O P O O O Ga O O P O O Ga O P O O P P O O P O O O O O", "tags": "01010100010011000111100111110000001010000111001100110011100000001111001121211112211112222111111121111222212212222111221122211112121121122122112111111111111111111111111111", "positions_angstrom": [[1.491, 1.993, 8.835], [1.952, 3.986, 10.207], [9.067, 2.102, 5.33], [5.113, 10.212, 13.09], [9.126, 8.83, 7.487], [9.005, 3.649, 11.638], [10.117, 4.784, 8.211], [3.852, 3.66, 6.498], [1.049, 8.034, 7.554], [5.37, 8.512, 9.975], [8.272, 7.332, 5.487], [5.706, 0.946, 8.056], [7.573, 2.18, 9.725], [0.279, 10.222, 8.722], [5.2, 6.271, 7.113], [8.322, 10.027, 5.292], [3.523, 3.583, 8.059], [0.756, 0.829, 9.752], [2.313, 4.339, 11.742], [0.901, 4.875, 12.251], [7.741, 7.882, 10.904], [2.605, 4.09, 5.586], [10.39, 8.672, 8.49], [3.024, 3.036, 12.504], [9.376, 6.284, 11.866], [8.635, 2.23, 10.957], [6.638, 9.006, 10.788], [9.993, 4.908, 11.39], [1.323, 4.971, 5.961], [8.034, 4.657, 5.683], [4.728, 7.453, 6.107], [4.507, 6.543, 8.56], [7.152, 0.854, 8.808], [3.943, 8.838, 6.403], [2.914, 8.246, 10.444], [4.949, 4.838, 6.409], [10.106, 4.896, 9.781], [9.481, 3.463, 7.507], [6.614, 1.457, 5.611], [8.233, 0.871, 7.589], [0.058, 4.29, 5.221], [7.277, 10.187, 9.883], [3.863, 4.977, 11.509], [4.033, 7.986, 9.26], [1.112, 4.947, 7.589], [1.286, 8.006, 5.941], [9.988, 1.461, 10.569], [4.082, 2.507, 10.229], [4.82, 10.1, 5.976], [6.773, 6.34, 7.374], [7.231, 3.007, 14.251], [10.149, 7.997, 9.944], [9.26, 3.594, 5.89], [5.319, 1.043, 6.466], [2.762, 2.946, 9.293], [3.877, 10.219, 12.097], [4.354, 3.38, 11.586], [9.29, 6.03, 7.572], [9.034, 8.709, 5.863], [0.013, 8.662, 5.213], [8.076, 6.075, 6.49], [2.578, 8.879, 5.553], [1.52, 6.485, 5.464], [8.101, 0.973, 5.966], [6.301, 9.466, 12.32], [2.534, 9.421, 11.572], [9.291, 7.811, 11.356], [1.728, 0.124, 10.829], [3.565, 8.89, 7.982], [4.25, 2.17, 6.07], [5.635, 1.229, 13.484], [9.653, 8.807, 12.558], [6.902, 5.316, 24.08], [2.284, 7.008, 18.559], [4.189, 5.553, 24.18], [1.85, 8.546, 19.932], [0.237, 9.477, 15.69], [9.043, 5.186, 14.945], [8.752, 8.252, 18.87], [4.306, 1.65, 24.22], [8.213, 0.202, 24.222], [6.586, 6.076, 15.036], [8.204, 1.246, 21.778], [6.82, 5.274, 19.232], [0.741, 9.096, 18.241], [6.971, 7.244, 23.394], [1.407, 3.509, 22.611], [5.268, 7.266, 24.613], [10.487, 3.434, 24.2], [8.706, 5.546, 19.555], [3.552, 3.812, 17.934], [1.432, 0.217, 17.157], [0.288, 1.25, 18.505], [9.699, 8.28, 17.186], [4.318, 8.649, 19.318], [2.756, 0.105, 18.627], [9.564, 9.024, 24.015], [2.84, 6.76, 21.055], [2.652, 5.058, 19.471], [6.812, 3.495, 18.151], [9.801, 0.858, 20.234], [8.03, 8.002, 24.787], [8.316, 6.126, 22.249], [9.18, 5.053, 23.774], [5.697, 1.9, 22.787], [3.973, 7.273, 17.575], [2.72, 2.06, 23.138], [4.9, 5.34, 22.366], [9.204, 2.77, 19.81], [2.335, 4.966, 23.617], [2.984, 10.442, 24.379], [8.489, 8.957, 22.305], [6.391, 3.822, 22.632], [3.753, 5.698, 16.351], [4.723, 6.012, 19.179], [6.69, 3.806, 20.711], [10.263, 6.713, 24.26], [4.179, 8.88, 23.85], [7.389, 4.193, 15.971], [4.751, 7.456, 20.855], [4.637, 3.601, 24.695], [5.497, 10.461, 24.34], [8.024, 3.24, 23.678], [0.291, 1.778, 22.029], [0.396, 7.456, 20.801], [10.271, 3.213, 18.16], [1.135, 2.396, 16.608], [9.391, 1.745, 23.557], [0.96, 4.632, 18.668], [0.212, 0.296, 24.167], [3.01, 3.479, 15.419], [7.149, 2.092, 19.537], [6.833, 0.06, 22.714], [8.91, 7.214, 20.548], [8.203, 0.449, 19.197], [2.883, 7.294, 24.076], [1.693, 0.164, 22.646], [7.329, 5.936, 17.273], [1.299, 6.771, 22.868], [5.804, 8.714, 22.447], [0.938, 10.193, 20.778], [0.12, 5.093, 22.266], [0.841, 8.74, 22.983], [3.294, 9.27, 21.956], [0.941, 4.69, 15.617], [3.948, 4.174, 16.508], [5.11, 10.492, 16.977], [7.762, 1.574, 12.237], [2.417, 3.834, 20.934], [0.38, 8.678, 13.932], [4.794, 9.654, 14.6], [5.557, 0.954, 19.917], [6.679, 2.287, 13.073], [5.883, 3.252, 12.133], [5.782, 7.794, 16.793], [4.546, 0.013, 18.804], [2.984, 0.595, 15.733], [1.436, 3.2, 15.317], [3.286, 8.811, 16.423], [0.414, 6.841, 14.425], [4.076, 10.055, 15.93], [10.338, 5.811, 15.371], [8.075, 7.997, 15.924], [8.955, 3.33, 16.755], [6.926, 7.018, 16.163], [10.253, 6.428, 16.787], [6.665, 6.978, 20.542], [5.319, 3.75, 16.067], [0.952, 2.61, 14.086], [1.877, 8.84, 12.902]]}, "structure_after_r2SCAN": {"cell_angstrom": [10.5, 10.5, 30.0], "elements": "O O O Si O O Si Si O O O O O O Si O O Si Si O O O Si O O Si Si Si Si O O O Si Si O O O O O O O O O Si O Si O O O O O O Si Si Si O Si O Si O Si O O Si O Si Si O O O O O O O Hf Hf O O O Hf O O O Hf O Hf Hf O O O O Hf O Hf O O Hf O Hf O Hf O O Hf O Hf O O O O O O Hf O O O O Hf Hf Hf O O O O O Hf O Hf O O O Hf Hf Hf O O Hf O Hf O O O O O O P O O O Ga O O P O O Ga O P O O P P O O P O O O O O", "tags": "01010100010011000111100111110000001010000111001100110011100000001111001121211112211112222111111121111222212212222111221122211112121121122122112111111111111111111111111111", "positions_angstrom": [[1.491, 1.993, 8.835], [2.025, 4.071, 10.154], [9.067, 2.102, 5.33], [5.116, 9.904, 12.973], [9.126, 8.83, 7.487], [8.884, 3.569, 11.652], [10.117, 4.784, 8.211], [3.852, 3.66, 6.498], [1.049, 8.034, 7.554], [5.374, 8.521, 9.862], [8.272, 7.332, 5.487], [5.706, 0.946, 8.056], [7.556, 2.197, 9.679], [0.265, 10.223, 8.706], [5.2, 6.271, 7.113], [8.322, 10.027, 5.292], [3.523, 3.583, 8.059], [0.763, 0.818, 9.734], [2.211, 4.13, 11.759], [0.81, 4.706, 12.235], [7.791, 7.78, 10.662], [2.605, 4.09, 5.586], [10.39, 8.672, 8.49], [2.739, 2.647, 12.318], [9.338, 6.208, 11.823], [8.616, 2.168, 10.904], [6.678, 8.899, 10.658], [9.906, 4.801, 11.389], [1.323, 4.971, 5.961], [8.034, 4.657, 5.683], [4.728, 7.453, 6.107], [4.507, 6.543, 8.56], [7.152, 0.854, 8.808], [3.943, 8.838, 6.403], [2.908, 8.185, 10.421], [4.949, 4.838, 6.409], [10.069, 4.778, 9.785], [9.481, 3.463, 7.507], [6.614, 1.457, 5.611], [8.233, 0.871, 7.589], [0.058, 4.29, 5.221], [7.289, 10.175, 9.87], [3.798, 4.674, 11.844], [4.015, 7.969, 9.234], [1.112, 4.947, 7.589], [1.286, 8.006, 5.941], [9.996, 1.466, 10.526], [4.05, 2.413, 10.178], [4.82, 10.1, 5.976], [6.773, 6.34, 7.374], [7.386, 2.623, 14.053], [10.223, 7.94, 9.92], [9.26, 3.594, 5.89], [5.319, 1.043, 6.466], [2.757, 2.944, 9.274], [3.907, 10.141, 11.975], [4.199, 3.069, 11.66], [9.29, 6.03, 7.572], [9.034, 8.709, 5.863], [0.013, 8.662, 5.213], [8.076, 6.075, 6.49], [2.578, 8.879, 5.553], [1.52, 6.485, 5.464], [8.101, 0.973, 5.966], [6.31, 9.163, 12.229], [2.512, 9.368, 11.524], [9.291, 7.718, 11.267], [1.709, 0.08, 10.805], [3.565, 8.89, 7.982], [4.25, 2.17, 6.07], [5.782, 0.797, 13.555], [9.599, 8.713, 12.482], [6.918, 4.5, 23.571], [2.175, 6.533, 18.075], [4.206, 4.737, 23.671], [1.83, 7.926, 19.482], [0.084, 9.33, 15.554], [9.009, 5.031, 14.86], [8.544, 7.688, 18.74], [4.322, 0.834, 23.71], [8.23, -0.615, 23.713], [6.534, 5.658, 14.642], [8.283, 0.292, 21.238], [6.685, 4.531, 18.809], [0.413, 8.911, 18.088], [6.987, 6.427, 22.884], [1.424, 2.693, 22.102], [5.284, 6.45, 24.104], [10.504, 2.617, 23.69], [8.681, 4.664, 18.955], [3.46, 3.27, 17.438], [1.318, -0.06, 16.959], [0.496, 1.067, 18.441], [9.286, 8.27, 17.043], [4.35, 7.964, 18.883], [2.682, -0.609, 18.409], [9.58, 8.207, 23.506], [2.848, 5.985, 20.594], [2.646, 4.401, 19.08], [6.642, 2.855, 17.586], [9.79, 0.041, 19.66], [8.046, 7.185, 24.277], [8.333, 5.31, 21.74], [9.196, 4.236, 23.264], [5.713, 1.083, 22.277], [3.857, 6.732, 17.107], [2.736, 1.243, 22.629], [4.916, 4.524, 21.856], [8.933, 1.982, 19.467], [2.352, 4.149, 23.108], [3.001, 9.626, 23.87], [8.505, 8.14, 21.796], [6.408, 3.005, 22.122], [3.684, 5.201, 15.883], [4.648, 5.37, 18.682], [6.581, 2.965, 20.158], [10.279, 5.896, 23.75], [4.195, 8.063, 23.34], [7.361, 3.816, 15.656], [4.744, 6.709, 20.367], [4.653, 2.784, 24.185], [5.514, 9.644, 23.83], [8.041, 2.424, 23.169], [0.285, 1.025, 21.512], [0.414, 6.69, 20.302], [10.063, 2.927, 18.049], [0.945, 2.113, 16.386], [9.407, 0.928, 23.047], [0.86, 4.273, 18.462], [0.228, -0.521, 23.658], [2.745, 3.091, 15.004], [7.149, 1.329, 18.793], [6.85, -0.756, 22.205], [8.99, 6.321, 20.066], [8.426, -0.165, 18.139], [2.899, 6.477, 23.566], [1.709, -0.653, 22.137], [7.082, 5.526, 16.963], [1.316, 5.954, 22.359], [5.821, 7.898, 21.937], [0.818, 9.415, 20.42], [0.122, 4.28, 21.729], [0.858, 7.923, 22.473], [3.289, 8.499, 21.403], [0.842, 4.526, 15.591], [3.831, 3.67, 16.008], [4.99, 10.016, 16.727], [7.734, 1.292, 12.036], [2.456, 3.052, 20.422], [0.338, 8.509, 13.83], [4.629, 9.236, 14.367], [5.766, 0.081, 19.547], [6.681, 1.895, 12.974], [5.715, 2.814, 12.185], [5.59, 7.383, 16.296], [4.489, -0.669, 18.541], [2.881, 0.219, 15.563], [1.139, 3.001, 15.131], [3.121, 8.366, 16.111], [0.41, 6.662, 14.289], [3.922, 9.617, 15.697], [10.28, 5.709, 15.297], [7.897, 7.629, 15.658], [8.906, 2.987, 16.502], [6.778, 6.594, 15.792], [10.127, 6.464, 16.634], [6.644, 6.117, 20.135], [5.179, 3.246, 15.503], [0.483, 2.563, 13.913], [1.865, 8.777, 12.856]]}, "run_times": ["melt and quench of 2 cells with the learned potential PET-MAD, 64 runs (170 atoms): 2,056 to 5,456 s each on 4 vCPUs (AMD EPYC, Intel Xeon).", "r²SCAN relaxation, 127 runs (170 atoms): 117 to 1,226 s each on 16 vCPUs (AMD EPYC, Intel Xeon).", "HSE06 single point, 4 runs (170 atoms): 515 to 1,251 s each on 16 vCPUs (AMD EPYC, Intel Xeon)."]}